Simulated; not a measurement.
{"formula": "Cs2DyCl5", "space_group": "Pnma", "property": "band gap under pressure", "method": {"name": "r²SCAN+rVV10, from cells of slightly less and more volume with the shape and atoms relaxed, at 0 K", "program": "our DFT code", "known_error": "In our tests of r²SCAN on nine mostly stiff crystals without moments, the gap's dE/d ln V was on average 1.0 eV from the measured one and its dE/dP 7 meV per GPa, though a soft crystal's error per GPa can be many times that; none of those tests used our PAW files with 4f in the core."}, "notes": ["With 4f held in the core, the band edges are those of the other electrons, and the real crystal may have a 4f level between them.", "The remaining notes are on the crystal's structure and ground state.", "Dy is calculated as trivalent, with its 4f electrons held in the core, so their moment and levels are left out. Its PAW file is pslibrary's, regenerated with an added f projector that was set by agreement with VASP.", "The gap in r²SCAN+rVV10 is usually too narrow, but the 4f levels that are left out, above all Pr's and Tb's, can really lie inside a wide gap, and make the real one narrower still."], "caution": "Some of these results are doubtful; see the notes after them.", "structure": {"cell": {"a": 9.359, "b": 7.399, "c": 15.139}, "sites": [["Cs", "4c", 0.029, 0.25, 0.2087], ["Cs", "4c", 0.3299, 0.25, 0.9157], ["Dy", "4c", 0.3162, 0.25, 0.5668], ["Cl", "4a", 0, 0, 0], ["Cl", "4c", 0.205, 0.25, 0.4075], ["Cl", "4c", 0.4837, 0.25, 0.7029], ["Cl", "8d", 0.1577, 0.5093, 0.6204]], "relaxed_in": "r²SCAN+rVV10", "starting_structure": "a measured one from the Crystallography Open Database"}, "values": {"gap_slope_with_pressure_meV_per_GPa": -58.0, "gap_slope_with_log_volume_eV": 1.08, "least_direct_gap_slope_with_log_volume_eV": 1.08, "hydrostatic_bulk_modulus_GPa": 18.6}, "ground_state": {"method": "r²SCAN+rVV10", "program": "our DFT code", "energy_above_hull_meV_per_atom": 0, "band_gap_eV": 5.28, "magnetic_order_without_4f_moments": "none"}, "notes_on_the_results": {"notes": ["With 2% less and more volume (steps of 0.02 in ln V), and the shape and atoms relaxed, the pressure changes by +0.39 and −0.35 GPa, which is a bulk modulus of 18.6 GPa. Each 1% of volume changes a by 0.44%, b by 0.26% and c by 0.30%.", "The r²SCAN+rVV10 gap changes by −22 meV when squeezed and by +21 meV when stretched, so dE/d ln V is 1.08 eV and dE/dP is −58.0 meV per GPa.", "The gap stays direct, so the least direct gap has nearly the same slope.", "Its elastic constants didn't settle whether the structure is mechanically stable, and these results are for it with its symmetry kept."]}, "run_times": {"this_property": ["Our DFT code, r²SCAN+rVV10 relaxation in a fixed cell, 8 runs (32 atoms, 48 k-points): from 26 s (1 step) to 57 s (4 steps) on 16 vCPUs (AMD EPYC), summing to 5.9 min.", "Our DFT code, r²SCAN+rVV10 single point with band energies, 3 runs (32 atoms, 12 k-points, bands at 18 k-points): 18 to 21 s each on 16 vCPUs (AMD EPYC), summing to 57 s.", "Together these used 1.8 vCPU-hours."]}}